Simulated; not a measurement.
{"formula": "CuCr2Se4", "space_group": "Fd-3m", "property": "magnetocrystalline anisotropy and orbital moments", "method": {"name": "r²SCAN with spin–orbit coupling, by second variation with a local stand-in for r²SCAN's exchange–correlation kernel in the spins' response", "program": "dft", "known_error": "We haven't tested its orbital moments against measurements."}, "notes": ["Orbital moments are means over a site's atoms, within atomic spheres, in second variation, and positive where parallel to the atom's spin.", "The finest k-mesh has 125 points, with 156 empty bands and a smearing of 0.1 eV.", "The remaining notes are on the crystal's structure and ground state.", "Without a U, r²SCAN can turn an insulating sulfide or selenide with moments into a metal, as r²SCAN did GaV₄S₈ in our tests, though most such metals had no gap in HSE06 either.", "r²SCAN can give a metal moments that are too large, or that the real one lacks, and can choose the wrong order."], "values": {"anisotropy_constant_MJ_per_m3": null, "spin_magnetisation_T": 0.44, "orbital_moments_μB": {"spins along a": {"Cu": 0.014, "Cr": -0.009, "Se": 0.004}}}, "measured": ["Measured: saturation moment per atom 0.706 μB (normal spinel).", "Measured: saturation moment per atom 0.68 μB (5 K, magnetometry).", "Measured: saturation moment per atom 0.7243 μB (single crystal, saturation magnetization)."], "structure": {"origin_choice": 2, "cell": {"a": 10.375}, "sites": [["Cu", "8a", 0.125, 0.125, 0.125], ["Cr", "16d", 0.5, 0.5, 0.5], ["Se", "32e", 0.2571, 0.2571, 0.2571]], "relaxed_in": "r²SCAN", "starting_structure": "a measured one from the Crystallography Open Database"}, "ground_state": {"method": "r²SCAN", "program": "dft", "energy_above_hull_meV_per_atom": 0, "magnetic_order": "ferromagnetic"}, "notes_on_the_results": {"notes": ["Spin–orbit coupling is added to the collinear state by second variation. In r²SCAN the spin moments within atomic spheres are Cu −0.16, Cr 2.87, Se −0.15 μB.", "The crystal and its order are cubic, so to second order in the coupling no direction is favoured. The fourth-order constant that is left isn't calculated. In a metal it is usually some hundredths of a MJ/m³, but can be much more where an atom has a large orbital moment."]}, "run_times": {"this_property": ["r²SCAN single point with force-theorem magnetic anisotropy (14 atoms, 5×5×5 k-mesh, spin-polarised): 69 s on 4 vCPUs (AMD EPYC)."]}}